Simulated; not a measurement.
{"formula": "Ca2HfPt7As3", "space_group": "I-4m2", "property": "plasma frequency and Fermi velocity", "method": {"name": "r²SCAN", "program": "The DFT code and BoltzTraP2 26.3.1", "known_error": "In our tests on 28 metals, its plasma frequencies missed the measured ones by 13% in the median and were mostly too high, most of all in the magnets Fe and FeSn, at 1.7 and 2.6 times the measured."}, "notes": ["BoltzTraP2 interpolated the bands from 245 irreducible k-points. The sums over the Fermi surface are at 300 K, without spin–orbit coupling. The plasma frequency is Drude's, unscreened. All electrons are taken to have one mean free path λ, which isn't calculated. Correlations that make electrons heavier are left out."], "values": {"plasma_frequency_eV": 2.82, "rms_fermi_velocity_1e5_m_per_s": 4.39, "resistivity_times_mean_free_path_1e-16_ohm_m2": 28.9, "lowest_plasma_frequency_eV": 2.36, "highest_plasma_frequency_eV": 3.02, "resistivity_times_mean_free_path_along_best_axis_1e-16_ohm_m2": 24.6, "resistivity_times_mean_free_path_along_worst_axis_1e-16_ohm_m2": 44.8}, "structure": {"cell": {"a": 4.1, "c": 28.517}, "sites": [["Ca", "4e", 0, 0, 0.1666], ["Hf", "2a", 0, 0, 0], ["Pt", "2b", 0, 0, 0.5], ["Pt", "4e", 0, 0, 0.2953], ["Pt", "4f", 0, 0.5, 0.0676], ["Pt", "4f", 0, 0.5, 0.5689], ["As", "2c", 0, 0.5, 0.25], ["As", "4e", 0, 0, 0.3792]], "relaxed_in": "r²SCAN", "starting_structure": "a calculated one, made by putting other elements into a structure from the Materials Project or the Crystallography Open Database and relaxing it with the learned potential PET-OMat"}, "ground_state": {"method": "r²SCAN", "program": "dft", "energy_above_hull_meV_per_atom": 5, "magnetic_order": "none"}, "notes_on_the_results": {"notes": ["The plasma frequency is 3.02 eV in the ab plane and 2.36 along c, with a root mean square of 2.82. On their own k-mesh, these sums have 0.29 states per eV and atom at the Fermi level.", "The resistivity times λ is 24.6 × 10⁻¹⁶ Ω m² in the ab plane and 44.8 along c, with a harmonic mean of 28.9."]}, "run_times": {"this_property": ["r²SCAN single point with band energies (13 atoms, 200 k-points, bands at 45 k-points): 41 s on 4 vCPUs (Intel Xeon).", "r²SCAN single point with band energies, 4 runs (13 atoms, 200 k-points): from 19 s (bands at 106 k-points) to 67 s (bands at 320 k-points) on 16 vCPUs (AMD EPYC), summing to 2.9 min.", "BoltzTraP2, band interpolation and Boltzmann transport, 3 runs (13 atoms): from 3 s (6 bands, 45 irreducible k-points) to 4 s (6 bands, 245 irreducible k-points) on 4 vCPUs (Intel Xeon), summing to 11 s.", "Together these used 49 vCPU-minutes."]}}